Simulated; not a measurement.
{"formula": "YZnGa3", "space_group": "C2", "property": "relaxed structure and formation energy", "method": {"name": "r²SCAN", "program": "dft", "known_error": "On alloys and other crystals with few anions or none in our tests, it missed measured formation enthalpies by 0.05 eV per atom and volumes by 1.5% on average. Its competing phases and elements may have used any of our builds. Put on one zero, their energies agreed within 0.13 meV per atom in nine of ten, but about one magnetic run in fifty ended in another state."}, "notes": ["A learned potential took the relaxation's first steps, and DFT finished it. No distortion of lower symmetry was looked for, except any that an order of spins or orbitals brings, so the crystal may be unstable against one.", "The hull is built from a list of measured and predicted phases of these elements, in the same method. Most of those were relaxed by a learned potential and then loosely by DFT, which in a few left the potential's cell as it was.", "In our tests the cohesive energies of 22 transition metals missed by 0.4 eV per atom on average, and a compound carries its elements' errors in proportion.", "The states at the Fermi level are averaged over about 0.1 eV.", "A label such as Ga1 counts that element's sites, in the structure's order.", "The formation energy is relative to hcp Y (ferromagnetic in r²SCAN, unlike the real metal; the moments lower that metal by about 40 meV per Y atom), hcp Zn and α-Ga.", "Our list of phases has no other structure of this formula, so none was compared."], "caution": "Some of these results are doubtful; see the notes after them.", "values": {"formation_energy_eV_per_atom": -0.463, "energy_above_hull_meV_per_atom": 36, "cohesive_energy_eV_per_atom": 3.29, "band_gap_eV": 0.0, "states_at_fermi_level_per_eV_per_atom": 0.22, "unenhanced_sommerfeld_coefficient_mJ_per_K2_per_mol_of_atoms": 0.51, "density_g_per_cm3": 6.55, "volume_Å3_per_atom": 18.42, "magnetic_order": "none", "dimensions_of_bonding": 3, "is_polar": true, "nearest_neighbours_Å": {"Ga–Ga": 2.42, "Zn–Ga": 2.51, "Y–Ga": 3.09}, "neighbours": {"Y": "12 Ga at 3.09 to 3.47 Å and 4 Zn (2 at 3.28 and 2 at 3.46 Å)", "Zn": "8 Ga at 2.51 to 3.22 Å and 4 Y (2 at 3.28 and 2 at 3.46 Å) [distorted cuboctahedron]", "Ga1": "4 Ga (2 at 2.52 and 2 at 2.57 Å), 4 Zn (1 at 2.69, 2 at 2.96 and 1 at 3.22 Å) and 4 Y (2 at 3.27 and 2 at 3.47 Å) [distorted cuboctahedron]", "Ga2": "3 Ga (1 at 2.42, 1 at 2.52 and 1 at 2.57 Å), 2 Zn at 2.51 and 2.58 Å and 4 Y at 3.09 to 3.28 Å"}, "lowest_mixture_of_other_formulas": [{"formula": "YZn2Ga2", "space_group": "I4/mmm", "share_of_atoms": 0.5, "formation_energy_eV_per_atom": -0.524, "structure_is_by_analogy": true}, {"formula": "YGa6", "space_group": "P4/nbm", "share_of_atoms": 0.28, "formation_energy_eV_per_atom": -0.345, "structure_is_from": "the Materials Project"}, {"formula": "Y3Ga8", "space_group": "C2/m", "share_of_atoms": 0.22, "formation_energy_eV_per_atom": -0.64, "structure_is_by_analogy": true}], "energy_above_that_mixture_meV_per_atom": 36}, "structure": {"cell": {"a": 5.894, "b": 5.914, "c": 5.973, "beta": 117.78}, "sites": [["Y", "2a", 0, 0, 0], ["Zn", "2b", 0, 0.7706, 0.5], ["Ga", "2b", 0, 0.2253, 0.5], ["Ga", "4c", 0.0902, 0.4992, 0.2277]], "relaxed_in": "r²SCAN", "before_relaxation": {"source": "a calculated one from the Alexandria database", "space_group": "C2", "cell": {"a": 5.91, "b": 5.924, "c": 6.073, "beta": 116.49}, "sites": [["Y", "2a", 0, 0, 0], ["Zn", "2b", 0, 0.7672, 0.5], ["Ga", "2b", 0, 0.2283, 0.5], ["Ga", "4c", 0.0952, 0.4992, 0.2243]]}}, "notes_on_the_results": {"notes": ["In a separate calculation of its elastic constants at 0 K, a strain lowered the structure's energy, so it came out mechanically unstable. These values are for it undistorted.", "No lower state came from starting with parallel or opposed spins.", "Its electrons could fill whole bands, but these overlap the next by at least 0.80 eV."]}, "run_times": {"relaxation_and_ground_state": ["The learned potential PET-MAD, first guess at the structure, which DFT may not use (5 atoms): 20 s on 4 vCPUs (AMD EPYC).", "r²SCAN single point, 6 runs (5 atoms): from 10 s (360 k-points, light settings) to 53 s (360 k-points, spin-polarised, light settings) on 4 vCPUs (Intel Xeon), summing to 2.1 min.", "r²SCAN single point, 4 runs (10 atoms, 180 k-points, spin-polarised, light settings): 5 to 25 s each on 16 vCPUs, summing to 52 s.", "r²SCAN relaxation, 2 runs (5 atoms, 7 steps): 14 s (484 k-points) and 34 s (1,125 k-points) on 16 vCPUs (Intel Xeon).", "r²SCAN single point with band energies, 2 runs (5 atoms, 512 k-points): 20 s (bands at 632 k-points) and 50 s (bands at 2,345 k-points) on 16 vCPUs (Intel Xeon).", "r²SCAN single point with band energies, 2 runs (5 atoms, 512 k-points): 16 s (bands at 63 k-points) and 28 s (bands at 54 k-points) on 4 vCPUs (Intel Xeon).", "Together these used 58 vCPU-minutes."]}}